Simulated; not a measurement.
{"formula": "C5H12MgN2O9", "space_group": "P-1", "property": "refractive index and optical absorption", "method": {"name": "r²SCAN+rVV10 by independent particles, moved to HSE06's gap, without excitons, local fields, phonons or spin–orbit coupling", "program": "dft", "known_error": "In our tests on three crystals of molecules or rare-gas atoms the refractive index was 6 to 9% too high, partly because their relaxed cells are denser than the measured ones."}, "notes": ["Local fields, which are strong in a molecule or a molecular ion, would lower the index most along its bonds, and can halve the birefringence, though they hardly changed a carbonate's.", "The onsets rest on HSE06's gap, which is too narrow in such crystals, and leave out excitons, which lower a real edge and so take back much of that error, or reverse it. In our two tests, that gap lay 0.3 and 0.4 eV above the measured edge of absorption.", "Coordinates of k are in the reciprocal axes of the conventional cell.", "The remaining notes are on the crystal's structure and ground state.", "In a crystal of molecules, the gap in r²SCAN+rVV10 was typically 35 to 45% narrower than by G₀W₀ in our tests."], "structure": {"cell": {"a": 6.93, "b": 8.279, "c": 10.063, "alpha": 80.31, "beta": 71.08, "gamma": 66.12}, "sites": [["N", "2i", 0.2433, 0.317, 0.1408], ["N", "2i", 0.2574, 0.4123, 0.9062], ["H", "2i", 0.1413, 0.6927, 0.5153], ["H", "2i", 0.1657, 0.6929, 0.6676], ["H", "2i", 0.1888, 0.9271, 0.5486], ["H", "2i", 0.2262, 0.7369, 0.0796], ["H", "2i", 0.2349, 0.839, 0.2522], ["H", "2i", 0.2487, 0.996, 0.13], ["H", "2i", 0.2738, 0.3835, 0.8063], ["H", "2i", 0.3085, 0.024, 0.5932], ["H", "2i", 0.3263, 0.3645, 0.5388], ["H", "2i", 0.3345, 0.8622, 0.7899], ["H", "2i", 0.3369, 0.0391, 0.8285], ["H", "2i", 0.5081, 0.3619, 0.6017], ["Mg", "2i", 0.2614, 0.1395, 0.3256], ["C", "2i", 0.2361, 0.477, 0.161], ["C", "2i", 0.2405, 0.497, 0.307], ["C", "2i", 0.2346, 0.6099, 0.0597], ["C", "2i", 0.2517, 0.2835, 0.0119], ["C", "2i", 0.2517, 0.5762, 0.9217], ["O", "2i", 0.0864, 0.7626, 0.5991], ["O", "2i", 0.2322, 0.6408, 0.3374], ["O", "2i", 0.2556, 0.9513, 0.2261], ["O", "2i", 0.2558, 0.3627, 0.3901], ["O", "2i", 0.2609, 0.0131, 0.5148], ["O", "2i", 0.2538, 0.1401, 0.9852], ["O", "2i", 0.2638, 0.681, 0.8166], ["O", "2i", 0.3543, 0.3805, 0.6243], ["O", "2i", 0.3924, 0.957, 0.7521]], "relaxed_in": "r²SCAN+rVV10", "starting_structure": "a measured one from the Crystallography Open Database"}, "values": {"refractive_index_at_long_wavelengths": 1.65, "electronic_permittivity": 2.72, "refractive_index_at_589_nm": 1.69, "refractive_index_at_589_nm_by_polarisation": {"perpendicular to the bc plane": 1.46, "at 27° from c": 1.72, "at 37° from b": 1.86}, "birefringence_at_long_wavelengths": 0.345, "birefringence_at_589_nm": 0.4, "abbe_number": 22, "onset_of_direct_absorption_at_1_per_μm_eV": 3.83, "onset_above_band_gap_eV": 0.03, "onset_of_direct_absorption_at_10_per_μm_eV": 3.9, "direct_absorption_at_589_nm_per_μm": 0, "efficiency_of_an_ideal_solar_cell_0.5_μm_thick_by_direct_absorption_percent": 0.2}, "ground_state": {"method": "r²SCAN+rVV10", "program": "dft", "energy_above_hull_meV_per_atom": 76, "magnetic_order": "none"}, "notes_on_the_results": {"notes": ["Every transition is moved up by 0.82 eV, which makes the least direct gap 3.80 eV, as in HSE06. That is also its band gap, to within 0.02 eV.", "The transition across r²SCAN+rVV10's least direct gap, at the zone-boundary point k = (0, 0, 0.5), is forbidden or nearly so: its Kane energy 2|p|²/m is under 0.01 eV. The first transition at that point whose mean Kane energy is 1 eV or more lies 2.27 eV higher. But absorption is strong just above that gap, so the transition across the least direct gap doesn't describe the edge.", "Some polarisation reaches 1 per μm at 3.81 eV, and each has done so by 5.20 eV. But they don't all reach it at once until 5.74 eV.", "Up to 11 eV, the mean ε₂, smoothed by 0.1 eV, has 5 peaks, of which the lowest in energy and the most prominent are 1.9 at 4.3 eV, 2.1 at 6.0 eV, 2.5 at 7.3 eV and 1.2 at 8.8 eV."]}, "run_times": {"this_property": ["HSE06 single point with band energies (58 atoms, 24 k-points, bands at 4 k-points): 33 s on 32 vCPUs (Intel Xeon).", "r²SCAN+rVV10 single point with independent-particle optics (58 atoms, 32 k-points, 16-point k-mesh for the optics, 235 bands, k·p interpolation between the k-points): 21 s on 16 vCPUs (AMD EPYC).", "r²SCAN+rVV10 single point with independent-particle optics (58 atoms, 32 k-points, 1 k-point for the optics, 78 empty bands): 37 s on 16 vCPUs (Intel Xeon).", "Together these used 33 vCPU-minutes."]}}